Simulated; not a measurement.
{"formula": "SrMg2Ag2", "space_group": "I4/mmm", "property": "orbital make-up of the electronic states", "method": {"name": "r²SCAN, with Löwdin's projections of the states", "program": "our DFT code", "known_error": "In our tests on 61 crystals, our DFT code and VASP agreed within 0.05 eV on a centre and 1 point on a share nine times in ten, but another choice of orbitals often changes a share by 10 to 60% of itself, and typically moves a centre by 0.1 eV, or by 0.3 for an early metal's d and 0.7 for a metal's p."}, "notes": ["Our DFT code projects the states on free atoms' orbitals, made orthogonal by Löwdin's method, and our own script averages over energy, so counts and shares are approximate.", "A shell's centre is the mean energy of the middle 80% of its filled states, over all its element's atoms, and its marks are the means around their 10% and 90% points. Its count includes its share of the bonds, so a formally empty shell has one too.", "Energies are from the Fermi level, and states are counted down to −12 eV. A shell may have gaps between its marks, so its centre is a mean and needn't be a level. Weight in a distant band can pull a mark far out, and the centre too.", "Densities of states are of both spins, and are converged to about 5%, except beside narrow peaks and in dips. Those at the Fermi level are averaged over about 0.1 eV, so beside a steep edge they take in its tail.", "The empty d shell of Sr is projected on for the shares, and not for the counts.", "The d shell of Sr is wide enough to take in part of the neighbours' states, so its weight at the Fermi level can be too high.", "The remaining notes are on the crystal's structure and ground state.", "Another structure of this formula, one from OQMD in space group I4/mmm too but with its atoms arranged differently, lies 48 meV per atom below the crystal."], "caution": "Some of these results are doubtful; see the notes after them.", "structure": {"cell": {"a": 4.753, "c": 22.299}, "sites": [["Sr", "4e", 0, 0, 0.1311], ["Mg", "4c", 0, 0.5, 0], ["Mg", "4e", 0, 0, 0.3101], ["Ag", "4d", 0, 0.5, 0.25], ["Ag", "4e", 0, 0, 0.432]], "relaxed_in": "r²SCAN", "starting_structure": "a calculated one from the Alexandria database"}, "values": {"filled_shells": {"Ag 4d": {"electrons_per_atom": 9.9, "centre_eV": -5.23, "lower_mark_eV": -5.7, "upper_mark_eV": -4.8}}, "states_at_the_fermi_level_per_eV_per_atom": 0.52, "mean_states_per_eV_per_atom_in_ranges_from_the_fermi_level": {"−1.5 to 0 eV": 0.38, "−0.3 to 0 eV": 0.45, "0 to 0.3 eV": 0.56, "0 to 1.5 eV": 0.54}, "shares_at_the_fermi_level_percent": {"Sr 4d": 33, "Ag 4d": 2, "the rest": 65}, "states_at_the_fermi_level_per_eV_per_atom_of_its_element": {"Sr 4d": 0.85, "Ag 4d": 0.03}}, "ground_state": {"method": "r²SCAN", "program": "our DFT code", "energy_above_hull_meV_per_atom": 56, "magnetic_order": "none"}, "notes_on_the_results": {"notes": ["Within 1.5 eV of the Fermi level the density of states, per eV and atom and averaged over about 0.1 eV, is highest (0.63) at +0.50 eV. Within 1.5 eV of the Fermi level it is lowest (0.28) at −1.05 eV.", "The rest of the states lies in shells that aren't named, such as most elements' outer s, or in no orbital, as between the atoms. At the Fermi level it is so large that the named shells are a poor description. Most metals' empty p shells aren't projected on, so their neighbours' counts and shares take in part of that weight."]}, "run_times": {"this_property": ["Our DFT code, r²SCAN single point with density of states, 2 runs (10 atoms, 8×8×8 k-mesh, 14×14×14 k-mesh for the density of states): 22 to 47 s each on 16 vCPUs.", "Of these, the runs added for the analysis of the shells (methods run: r²SCAN) used 5.9 vCPU-minutes.", "Of these, the runs added for the analysis of the Fermi level (methods run: r²SCAN) used 13 vCPU-minutes.", "A calculation may also rest on runs that weren't added for it."]}}